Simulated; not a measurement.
{"formula": "Ag4Te2SeS5", "space_group": "Amm2", "property": "electric field gradients and quadrupole couplings", "method": {"name": "r²SCAN+rVV10", "program": "dft", "known_error": "In our tests on 74 crystals, 83 quadrupole couplings of various elements lay typically 10% from the measured ones, and within 25% four times in five, though small ones can be far off."}, "notes": ["The gradients are for atoms at rest. Vzz is the tensor's principal value of largest size. A coupling is the size of eQVzz/h, for the isotope's tabulated quadrupole moment Q (Stone, IAEA, INDC(NDS)-0833, 2021). A site's number counts its element's sites in the structure's order.", "Spin–orbit coupling is left out, which can move the gradients at and beside Te. In our tests it moved some heavy elements' by next to nothing, and Bi's in Bi₂Se₃ by over half."], "caution": "Some of these results are doubtful; see the notes after them.", "structure": {"cell": {"a": 7.75, "b": 17.143, "c": 4.435}, "sites": [["Ag", "4c", 0.2828, 0, 0], ["Ag", "4d", 0, 0.1099, 0.3215], ["Te", "4e", 0.5, 0.1581, 0.3981], ["Se", "2a", 0, 0, 0.7021], ["S", "2b", 0.5, 0, 0.4476], ["S", "8f", 0.2687, 0.1499, 0.0469]], "relaxed_in": "r²SCAN+rVV10", "starting_structure": "a calculated one from the Alexandria database"}, "values": {"sites": {"Ag1": {"Vzz_1e21_V_per_m2": 4.76, "asymmetry": 0.29}, "Ag2": {"Vzz_1e21_V_per_m2": 13.8, "asymmetry": 0.28}, "Te": {"Vzz_1e21_V_per_m2": -38.8, "asymmetry": 0.74}, "Se": {"Vzz_1e21_V_per_m2": 18.8, "asymmetry": 0.24}, "S1": {"Vzz_1e21_V_per_m2": 18.3, "asymmetry": 0.62, "Vzz_axis": "along b (towards a neighbouring Te)", "isotope": "33S", "quadrupole_coupling_size_MHz": 30.8, "highest_NQR_line_MHz": 16.3}, "S2": {"Vzz_1e21_V_per_m2": 15.3, "asymmetry": 0.29, "Vzz_axis": "towards a neighbouring Te", "isotope": "33S", "quadrupole_coupling_size_MHz": 25.6, "highest_NQR_line_MHz": 13.0}}}, "ground_state": {"method": "r²SCAN+rVV10", "program": "dft", "energy_above_hull_meV_per_atom": 85, "magnetic_order": "none"}, "notes_on_the_results": {"notes": ["By Löwdin's projections, S1's p orbital along the axis of Vzz holds 1.20 electrons, and the two across it 1.72 each on average; S2's p orbital along the axis of Vzz holds 1.23 electrons, and the two across it 1.70 each on average. These counts move charge from anions to cations, so they compare only between sites with like neighbours, and to about 0.03 electron. In our tests such counts followed large changes of a gradient, but not always those of about 10%.", "At Ag1, Ag2, Te and Se, a coarser mesh of k-points may change the gradient by up to a quarter, or by 0.04 × 10²¹ V/m² where it is small.", "The remaining notes are on the crystal's structure and ground state.", "The crystal's relaxation moved far from the starting structure."]}, "run_times": {"this_property": ["r²SCAN+rVV10 single point with electric field gradients, 2 runs (12 atoms): 24 s (360 k-points) and 34 s (756 k-points) on 16 vCPUs (AMD EPYC).", "r²SCAN+rVV10 single point (12 atoms, 360 k-points): 33 s on 16 vCPUs (AMD EPYC).", "Together these used 24 vCPU-minutes."]}}